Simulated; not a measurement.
{"subject": "Segregation of Al in place of Si to the coincidence interface of Si-terminated CoSi2(111) with two sheets of graphene", "series": ["Guests in place of Si at the coincidence interface of Si-terminated CoSi2(111) with two sheets of graphene, in which the guest changes", "Al in place of Si at the interfaces of CoSi2 (fluorite), in which the other material or the faces that meet changes"], "method": "Plane-wave PAW r²SCAN+rVV10, at a cutoff of 510 eV, with no spin–orbit coupling, zero-point energy or entropy. The periodic cell has 192 sites and one guest for every 1.10 nm² of the interface, 11.3 Å from its images. Its size is fixed, and its second interface, whose atoms are held, is 13.9 Å away across the CoSi2. The learned potential PET-MAD proposed forms at the interface from 48 starts. r²SCAN+rVV10 relaxed 5 of those forms, mostly the likeliest to be lowest. The perfect crystal, in a cell of 96 sites, was searched likewise. Throughout, the perfect crystal included, the guest replaces one Si atom. It may prefer another sort of site, which isn't compared here. A guest beside a vacancy wasn't tried, and a large one may lie lower there. Nor was it tried on the sites of the C or inside that, where it may lie lower. Relaxations ran to 0.015 eV/Å, looser than the program's default, on 4 k-points with a Gaussian smearing of 0.25 eV. Each energy is a single point on 27 k-points, at a smearing of 0.15 eV, with a search for lower electronic states, extrapolated to no smearing. In those the program solves a few k-points and interpolates to the rest, which isn't its default, and the search's trials take a coarser mesh. The other cells' meshes are about as dense. The other methods are such single points on r²SCAN+rVV10's lowest structures, scaled to their own volume of CoSi2: rev-vdW-DF2 (390 eV, lengths × 1.0081) and RPBE+D4 (390 eV, lengths × 0.994). Neighbours are an element's atoms up to 1.25 times as far as its nearest. A segregation energy is a form's energy less that of the guest's lowest form in the perfect crystal, so a negative one means that the interface binds it. Whether the guest would dissolve or precipitate isn't tested.", "known_errors": "In our tests on 6 cases at interfaces, twice the area moved the lowest segregation energy by 0.04 eV on average (8% of the mean size, and at most 0.11 eV), and the change in the work of separation by 0.07 eV on average (8% of the mean size, and at most 0.18 eV). Harder searches on other potentials found a form over 0.05 eV lower, in the bulk or at the interface, in none of 20 random cases, and on the faces in 4 of 20. None of those tests had a compound wire or SiO2. ", "lab_check": "Too few measurements could be compared to pass or fail our segregation energies at interfaces. Against the only one, a loosely measured enthalpy at Al's interface with Al₂O₃, r²SCAN bound the guest too weakly, by 57% of the measured size.", "clean_interface": {"method": "r²SCAN+rVV10", "surface_cells_of_wire_and_partner": [3, 7], "angle_between_their_shortest_lattice_vectors_deg": 10.9, "wire_strain_percent": 0, "partner_principal_strains_percent": [0.1, 0.1], "wire_thickness_A": 13.9, "partner_thickness_A": 6.7, "wire_atoms_in_a_full_layer": 27, "wire_atoms_added_at_the_interface": 0, "wires_outer_layers": [{"atoms": 27, "spacing_from_the_partners_first_layer_A": 4.1}], "pairs_across_the_interface": {"Co-C": {"shortest_A": 4.15}, "Si-C": {"shortest_A": 3.4}}, "a_layer_of_the_wire": "It has 3 planes, over which its values are means. The outermost plane is 3.41 Å from the partner's first layer.", "work_of_separation_J_m2": 0.4, "work_of_parting_one_layer_within_the_wire_J_m2": 3.67, "found_by": "learned potentials' searches over translations and the number of the wire's formula units, with the lowest forms relaxed in r²SCAN+rVV10. The orientation and termination were chosen, and the interface was kept sharp."}, "in_the_perfect_crystal": [{"form": "in place of Si", "r²SCAN+rVV10": {"site_without_the_guest": {"neighbours": "4 Co at a mean 2.30 Å and 6 Si at a mean 2.65 Å", "Voronoi_volume_A3": 13.4}, "guest_to_neighbours_A": {"Co": [2.36, 2.36, 2.36, 2.36], "Si": [2.65, 2.65, 2.65, 2.65, 2.66, 2.66]}, "guest_Voronoi_volume_A3": 13.9, "largest_move_of_the_host_A": 0.07, "guest_Bader_charge_e": 2.21}}], "at_the_interface": [{"form": "in place of Si, 4.6 Å from the plane", "such_places_per_nm2": 8.2, "r²SCAN+rVV10": {"site_without_the_guest": {"neighbours": "4 Co at a mean 2.29 Å and 6 Si at a mean 2.65 Å", "Voronoi_volume_A3": 13.4}, "guest_to_neighbours_A": {"Co": [2.37, 2.37, 2.37, 2.37], "Si": [2.63, 2.64, 2.64, 2.65, 2.66, 2.66]}, "guest_Voronoi_volume_A3": 13.8, "largest_move_of_the_host_A": 0.1, "guest_Bader_charge_e": 2.22, "segregation_energy_eV": -0.04}}, {"form": "in place of Si, 3.1 Å from the plane (the tightest site)", "such_places_per_nm2": 8.2, "r²SCAN+rVV10": {"site_without_the_guest": {"neighbours": "4 Co at a mean 2.30 Å and 6 Si at a mean 2.62 Å", "Voronoi_volume_A3": 13.1}, "guest_to_neighbours_A": {"Co": [2.35, 2.35, 2.35, 2.38], "Si": [2.58, 2.59, 2.59, 2.66, 2.66, 2.66]}, "guest_Voronoi_volume_A3": 13.5, "largest_move_of_the_host_A": 0.08, "guest_Bader_charge_e": 2.21, "segregation_energy_eV": 0.04}}, {"form": "in place of Si, 1.7 Å from the plane", "such_places_per_nm2": 2.73, "r²SCAN+rVV10": {"site_without_the_guest": {"neighbours": "3 Co at a mean 2.27 Å and 3 Si at a mean 2.59 Å", "Voronoi_volume_A3": 19.3}, "guest_to_neighbours_A": {"Co": [2.36, 2.36, 2.37], "Si": [2.67, 2.67, 2.67], "C": [3.21, 3.52, 3.52, 3.53]}, "guest_Voronoi_volume_A3": 20.1, "largest_move_of_the_host_A": 0.08, "guest_Bader_charge_e": 1.67, "segregation_energy_eV": 0.11}}, {"form": "in place of Si, 1.7 Å from the plane (the roomiest site)", "such_places_per_nm2": 2.73, "r²SCAN+rVV10": {"site_without_the_guest": {"neighbours": "3 Co at a mean 2.26 Å and 3 Si at a mean 2.59 Å", "Voronoi_volume_A3": 19.4}, "guest_to_neighbours_A": {"Co": [2.36, 2.36, 2.36], "Si": [2.66, 2.66, 2.66], "C": [3.24, 3.52, 3.56, 3.56, 4.04, 4.04]}, "guest_Voronoi_volume_A3": 20.3, "largest_move_of_the_host_A": 0.1, "guest_Bader_charge_e": 1.68, "segregation_energy_eV": 0.11}}, {"form": "in place of Si, 1.7 Å from the plane", "such_places_per_nm2": 2.73, "r²SCAN+rVV10": {"site_without_the_guest": {"neighbours": "3 Co at a mean 2.26 Å and 3 Si at a mean 2.59 Å", "Voronoi_volume_A3": 19.1}, "guest_to_neighbours_A": {"Co": [2.36, 2.36, 2.36], "Si": [2.66, 2.66, 2.66]}, "guest_Voronoi_volume_A3": 20.0, "largest_move_of_the_host_A": 0.09, "guest_Bader_charge_e": 1.68, "segregation_energy_eV": 0.12}}], "lowest_form": {"segregation_energy_eV": {"r²SCAN+rVV10": -0.04, "rev-vdW-DF2": -0.03, "RPBE+D4": -0.07}, "agreement": "In RPBE+D4 the interface binds the guest. In r²SCAN+rVV10 and rev-vdW-DF2 the value is within 0.05 eV of zero. They span 0.04 eV, or 57% of the largest."}, "cohesion": {"method": "The cell is parted between its two materials by 13 Å of vacuum, with a dipole correction, and relaxed. The change in the work of separation is the guest's energy on the faces less that in its lowest form at the interface (Rice and Wang's measure), so a positive one strengthens it and a negative one embrittles it. This is ideal brittle parting, with no plasticity, and it matters only as far as the guest gathers there. r²SCAN+rVV10 relaxed 3 of the potential's forms on the faces. The two materials stay joined at the cell's second interface.", "lab_check": "This sort missed its lab check, of the sign of a guest's effect on adhesion. With the guest in the lowest form that counted on either face, r²SCAN (in some cases r²SCAN+rVV10) had the right sign in 12 of 13 cases where it lowers a measured adhesion, and in 6 of 11 where it raises one (3 of 11 before we found values on oxides' faces unsound, and stopped counting them). With the guest kept on the wire's face those were 9 of 13 and 9 of 11. Most of the measurements are loose, and a bare face can be far more reactive than a real one.", "with_the_guest_on_the_face_of_the_wire": {"form": "in place of Si, 2.9 Å beneath the outermost plane of the face of CoSi2", "r²SCAN+rVV10": {"site_without_the_guest": {"neighbours": "4 Co at a mean 2.29 Å and 6 Si at a mean 2.65 Å", "Voronoi_volume_A3": 13.4}, "guest_to_neighbours_A": {"Co": [2.37, 2.37, 2.37, 2.37], "Si": [2.63, 2.64, 2.64, 2.66, 2.66, 2.66]}, "guest_Voronoi_volume_A3": 13.8, "largest_move_of_the_host_A": 0.1, "guest_Bader_charge_e": 2.22, "change_in_work_function_eV": -0.01, "segregation_energy_eV": -0.04}, "change_in_work_of_separation_eV_per_guest": {"r²SCAN+rVV10": 0.0, "rev-vdW-DF2": 0.0, "RPBE+D4": 0.01}, "at_this_coverage": {"r²SCAN+rVV10": {"J_m2": 0.0, "percent_of_the_clean_work": 0.0}}, "agreement": "In r²SCAN+rVV10, rev-vdW-DF2 and RPBE+D4 the value is within 0.05 eV of zero."}, "with_the_guest_on_the_face_of_the_other_material": "No form there counted, so there's no value, though that parting may be the easier one."}, "structure": {"about": "The lowest form at the interface, relaxed in r²SCAN+rVV10, in Å, from the guest outwards. The interface is normal to z.", "cell": [[5.63, 9.751, 0.0], [-11.259, 0.0, 0.0], [0.0, 0.0, 20.642]], "atoms": "Al 0.00 0.00 0.00; Co 0.00 0.00 2.37; Co 1.92 1.11 -0.82; Co -1.93 1.11 -0.82; Co 0.00 -2.22 -0.82; Si 1.87 1.08 1.50; Si -1.88 1.08 1.50; Si 0.00 -2.17 1.50; Si 1.87 -1.08 -1.54; Si 0.00 2.16 -1.54; Si -1.87 -1.08 -1.54; Si 1.88 -1.09 2.92; Si -1.89 -1.09 2.91; Si 0.00 2.18 2.92; Si 1.88 -3.25 -0.03; Si -1.88 -3.25 -0.03; Si -3.76 0.00 -0.03; Si 3.76 0.00 -0.03; Si -1.88 3.26 -0.03; Si 1.88 3.25 -0.03; Si 0.01 -2.15 -3.12; Si -1.86 1.10 -3.12; Si 1.89 1.10 -3.12; Co 1.87 3.25 2.25; Co 3.75 0.00 2.25; Co -1.88 3.25 2.25; Co 1.88 -3.25 2.25; Co -3.76 0.00 2.25; Co -1.88 -3.25 2.25; Co -1.86 -1.07 -3.85; Co 3.76 -2.17 -0.80; Co 0.00 4.34 -0.80; Co -3.76 -2.17 -0.80; Co 1.89 -1.07 -3.85; Co 0.01 2.18 -3.85; Si 0.00 4.33 1.50; Si 3.75 -2.17 1.50; Si -3.76 -2.17 1.50; Si 0.01 0.01 -4.62; Si 3.77 2.18 -1.55; Si 0.00 -4.36 -1.55; Si -3.78 2.18 -1.55; Si 3.75 2.16 2.89; Si -3.75 2.16 2.89; Si 0.00 -4.33 2.90; Si -3.74 -2.15 -3.11; Si 3.76 -2.15 -3.11; Si 0.01 4.35 -3.11; Co 0.01 -4.32 -3.85; Co 5.63 1.08 -0.81; Co 3.75 4.33 -0.81; Co -3.74 2.18 -3.85; Co 3.77 2.18 -3.85; Si 5.63 1.08 1.49; Si 3.75 4.33 1.49; Si -3.75 -4.33 -1.54; Si -5.63 -1.08 -1.54; Si -1.86 -3.24 -4.62; Si -3.74 0.01 -4.62; Si 1.89 -3.24 -4.62; Si -1.86 3.26 -4.62; Si 3.77 0.01 -4.62; Si 1.89 3.26 -4.62; C -0.54 -0.62 6.31; C 0.80 -0.15 6.31; Si -3.75 -4.34 2.90; Si -5.63 -1.09 2.91; Si -5.63 -3.25 -0.03; Si 5.63 3.25 -0.03; Si -1.86 -1.07 -6.15; Si 1.89 -1.07 -6.14; C 1.07 1.24 6.31; Si 0.01 2.18 -6.14; C -1.61 0.31 6.31; Si 5.64 1.10 -3.11; Si 3.76 4.35 -3.11; C 0.00 2.17 6.30; C -0.81 -2.01 6.31; C -1.35 1.70 6.31; C 1.87 -1.08 6.31; Co 5.63 3.25 2.25; Co -5.63 -3.25 2.25; Co -3.74 -4.32 -3.84; Co -5.62 -1.07 -3.84; Co 0.02 0.02 -6.91; C 0.26 -2.94 6.30; C 2.41 1.70 6.31; C 1.60 -2.48 6.31; C -2.95 -0.15 6.31; C 3.21 -0.62 6.31; C -2.15 -2.48 6.31; C 3.48 0.78 6.31; C 0.26 3.56 6.30; C -3.22 -1.55 6.30; C -2.42 2.63 6.31; Si 0.01 -4.32 -6.14; Si -3.74 2.18 -6.14; C 2.68 3.10 6.31; C -4.03 0.77 6.31; Si 3.77 2.18 -6.15; C 0.00 -4.33 6.30; C 2.68 -3.40 6.31; C 1.60 4.03 6.31; C -3.76 2.17 6.31; C 4.28 -1.55 6.30; C -0.81 4.49 6.31; C -2.15 4.03 6.31; C -2.42 -3.87 6.31; Co -1.86 -3.24 -6.91; Co -3.74 0.02 -6.91; Co 1.89 -3.24 -6.91; Si 0.01 -2.15 -7.56; Co -1.86 3.26 -6.91; Si -1.86 1.10 -7.56; Co 3.77 0.01 -6.91; Co 1.89 3.27 -6.91; Si 1.89 1.10 -7.56; Si -5.62 -3.24 -4.62; Si 5.64 3.26 -4.62; C 4.82 1.24 6.30; C -1.35 -4.80 6.30; C -4.56 -2.01 6.30; C 4.02 3.56 6.30; C 2.41 -4.80 6.30; C -5.37 0.31 6.30; Si -3.74 -4.32 -6.14; Si -5.62 -1.07 -6.14; C 5.09 2.63 6.30; C -5.63 -1.08 6.30; C -3.76 -4.33 6.31; C -4.83 -3.40 6.31; Co 7.51 4.33 -0.81; Si -3.74 -2.15 -7.56; Si 3.77 -2.15 -7.56; Si 0.01 4.35 -7.56; Si 7.51 4.33 1.50; Si -7.51 -4.33 -1.54; Si -7.51 -4.34 2.90; Si 7.52 4.35 -3.11; Co -7.49 -4.32 -3.84; Co -5.61 -3.23 -6.91; Si 5.64 1.10 -7.56; Co 5.65 3.27 -6.91; Si 3.77 4.35 -7.56; C 6.43 3.10 6.31; C -6.17 -3.87 6.31; C 0.82 -0.14 9.67; C -0.25 0.79 9.68; C 0.55 -1.53 9.67; C -1.59 0.32 9.68; C -0.79 -2.00 9.68; C 2.16 0.32 9.67; C -1.86 -1.07 9.68; C 0.01 2.18 9.68; C -7.24 -2.94 6.30; C 1.62 -2.46 9.67; C -2.67 1.25 9.67; C 1.35 2.65 9.68; C 2.43 1.72 9.68; C 3.23 -0.60 9.67; C -1.06 3.11 9.68; C 6.70 4.49 6.30; C -1.06 -3.39 9.68; C -2.40 2.65 9.67; C -3.20 -1.53 9.68; C 2.96 -2.00 9.67; C -4.01 0.79 9.67; C 1.35 -3.85 9.68; C -4.27 -0.60 9.68; C 0.01 -4.32 9.68; C 1.62 4.04 9.67; Si -7.49 -4.32 -6.15; C 3.77 2.18 9.68; C -2.40 -3.85 9.67; C -3.47 -2.93 9.67; C 4.57 -0.14 9.68; C -0.79 4.50 9.68; C -3.47 3.57 9.67; C 4.84 1.25 9.68; C 2.43 -4.78 9.68; C 2.96 4.50 9.67; C 4.04 3.57 9.68; C -5.62 -1.07 9.68; C -4.81 -3.39 9.67; Si 7.52 4.35 -7.56; C -5.88 -2.46 9.68; C 6.18 1.72 9.67; C 5.38 4.04 9.68; C -5.08 -4.78 9.67; C 6.45 3.11 9.67; C -7.22 -2.93 9.68; C -7.49 -4.32 9.68"}, "run_times": ["r²SCAN+rVV10 stresses of the perfect crystal, for its lattice, in the DFT code (3 atoms): 8 s on 16 vCPUs (AMD EPYC).", "relaxations with the learned potential PET-MAD, which propose the guest's sites, 3 runs (96 to 192 atoms): 45 to 325 s each on 16 vCPUs (AMD EPYC, Intel Xeon).", "r²SCAN+rVV10 relaxation, 14 runs (96 to 192 atoms): 86 to 4,034 s each on 8 vCPUs (AMD EPYC, Intel Xeon).", "r²SCAN+rVV10 single point, with a search for lower electronic states, in the DFT code, 2 runs (96 atoms): 682 to 745 s each on 8 vCPUs (Intel Xeon).", "rev-vdW-DF2 stresses of the perfect crystal, for its lattice, in the DFT code (3 atoms): 11 s on 16 vCPUs (AMD EPYC).", "rev-vdW-DF2 single point, with a search for lower electronic states, in the DFT code, 2 runs (96 atoms): 231 to 304 s each on 8 vCPUs (AMD EPYC).", "RPBE+D4 stresses of the perfect crystal, for its lattice, in the DFT code (3 atoms): 8 s on 16 vCPUs (AMD EPYC).", "RPBE+D4 single point, with a search for lower electronic states, in the DFT code, 2 runs (96 atoms): 206 to 322 s each on 8 vCPUs (AMD EPYC, Intel Xeon).", "r²SCAN+rVV10 single point, with a search for lower electronic states, in the DFT code, 6 runs (192 atoms): 615 to 1,636 s each on 16 vCPUs (AMD EPYC, Intel Xeon).", "rev-vdW-DF2 single point, with a search for lower electronic states, in the DFT code (192 atoms): 217 s on 16 vCPUs (Intel Xeon).", "rev-vdW-DF2 single point, with a search for lower electronic states, in the DFT code, 2 runs (192 atoms): 21 to 27 s each on one H200.", "RPBE+D4 single point, with a search for lower electronic states, in the DFT code (192 atoms): 678 s on 16 vCPUs (Intel Xeon).", "RPBE+D4 single point, with a search for lower electronic states, in the DFT code, 2 runs (192 atoms): 22 to 26 s each on one H200.", "r²SCAN+rVV10 single point, with a search for lower electronic states, in the DFT code (192 atoms): 79 s on one H200.", "r²SCAN+rVV10 single point, with a search for lower electronic states, in the DFT code, 2 runs (192 atoms): 71 to 79 s each on one H100.", "rev-vdW-DF2 single point, with a search for lower electronic states, in the DFT code (192 atoms): 41 s on one H100.", "RPBE+D4 single point, with a search for lower electronic states, in the DFT code (192 atoms): 26 s on one H100."]}